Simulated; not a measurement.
{"formula": "SiTe", "space_group": "Cmc2_1", "property": "relaxed structure and formation energy", "method": {"name": "r²SCAN+rVV10", "program": "dft", "known_error": "On layered crystals in our tests, it missed measured formation enthalpies by 0.08 eV per atom and volumes by 1.9% on average."}, "notes": ["The values with spin–orbit coupling rest on a further run, with no atom moved. All the others leave it out.", "The hull is built from a list of measured and predicted phases of these elements, in the same method. Most of those were relaxed by a learned potential and then loosely by DFT, which in a few left the potential's cell as it was.", "The formation energy is relative to diamond Si and trigonal Te.", "Our list of phases has no other structure of this formula, so none was compared.", "Without spin–orbit coupling, a narrow gap in r²SCAN+rVV10 of a compound of Sb, Te, Hg or Tl can be too wide as well as too narrow."], "caution": "Some of these results are doubtful; see the notes after them.", "structure": {"cell": {"a": 3.839, "b": 14.692, "c": 4.066}, "sites": [["Si", "4a", 0, 0.0414, 0], ["Te", "4a", 0, 0.3496, 0.3936]], "relaxed_in": "r²SCAN+rVV10", "before_relaxation": {"source": "a calculated one from the Alexandria database", "space_group": "Cmc2_1", "cell": {"a": 3.862, "b": 15.413, "c": 4.109}, "sites": [["Si", "4a", 0, 0.0392, 0], ["Te", "4a", 0, 0.3559, 0.3912]]}}, "values": {"formation_energy_eV_per_atom": -0.022, "energy_above_hull_meV_per_atom": 39, "cohesive_energy_eV_per_atom": 3.68, "band_gap_eV": 0.66, "gap_is_direct": false, "least_direct_gap_eV": 0.73, "density_g_per_cm3": 4.51, "volume_Å3_per_atom": 28.66, "magnetic_order": "none", "formation_energy_with_spin_orbit_eV_per_atom": -0.017, "band_gap_with_spin_orbit_eV": 0.6, "least_direct_gap_with_spin_orbit_eV": 0.73, "dimensions_of_bonding": 2, "is_polar": true, "nearest_neighbours_Å": {"Si–Si": 2.37, "Si–Te": 2.54}, "neighbours": {"Si": "2 Si at 2.37 Å and 2 Te at 2.54 Å [2 more Te at 3.77 Å]", "Te": "2 Si at 2.54 Å (98° apart)"}, "lowest_mixture_of_other_formulas": [{"formula": "SiTe2", "space_group": "P2_1/c", "share_of_atoms": 0.75, "formation_energy_eV_per_atom": -0.082, "structure_is_by_analogy": true}, {"formula": "Si", "share_of_atoms": 0.25}], "energy_above_that_mixture_meV_per_atom": 39}, "measured": ["Measured on SiTe (amorphous): optical gap 1.24 eV (mobility edge to mobility edge transition, pump-probe reflectivity)."], "notes_on_the_results": {"notes": ["DFT reaches this structure both by itself and after a learned potential has taken the relaxation's first steps. No distortion of lower symmetry was looked for, except any that an order of spins or orbitals brings, so the crystal may be unstable against one.", "With a gap as narrow as this crystal's, r²SCAN+rVV10 can put the wrong valley lowest, as it does in Ge.", "The strongest bonds, judged by their lengths, form layers, and the shortest contact between those is Te–Te at 4.05 Å.", "No moments survive from a start with parallel spins.", "The band gap is indirect, from a point near k = (0, 0.78, 0.1) to the zone-boundary point k = (0.5, 0.5, 0). The least direct gap lies at the zone-boundary point k = (0.5, 0.5, 0). Here k is in the reciprocal axes of the conventional cell."]}, "run_times": {"relaxation_and_ground_state": ["The learned potential PET-MAD, first guess at the structure, which DFT may not use (4 atoms): 11 s on 4 vCPUs (Intel Xeon).", "r²SCAN+rVV10 single point, 3 runs (4 atoms): from 9 s (100 k-points) to 17 s (72 k-points, spin-polarised) on 4 vCPUs (AMD EPYC), summing to 41 s.", "r²SCAN+rVV10 relaxation, 4 runs (4 atoms): from 20 s (72 k-points, 6 steps) to 65 s (336 k-points, 6 steps) on 4 vCPUs, summing to 2.9 min.", "r²SCAN+rVV10 single point with band energies, 3 runs (4 atoms, 216 k-points): from 7 s (bands at 15 k-points) to 13 s (bands at 203 k-points) on 4 vCPUs, summing to 32 s.", "r²SCAN+rVV10+SOC single point with band energies (4 atoms, 100 k-points, bands at 11 k-points): 21 s on 4 vCPUs (AMD EPYC).", "Together these used 19 vCPU-minutes."]}}